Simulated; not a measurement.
{"formula": "YHf3Pd12", "space_group": "P4/mmm", "property": "electric field gradients and quadrupole couplings", "method": {"name": "r²SCAN", "program": "dft", "known_error": "In our tests on 74 crystals, 83 quadrupole couplings of various elements lay typically 10% from the measured ones, and within 25% four times in five, though small ones can be far off."}, "notes": ["Spin–orbit coupling is left out, which can move the gradients at and beside Hf. In our tests it moved some heavy elements' by next to nothing, and Bi's in Bi₂Se₃ by over half."], "caution": "Some of these results are doubtful; see the notes after them.", "values": {"sites": null}, "structure": {"cell": {"a": 4.005, "c": 16.049}, "sites": [["Y", "1a", 0, 0, 0], ["Hf", "1b", 0, 0, 0.5], ["Hf", "2g", 0, 0, 0.2511], ["Pd", "1c", 0.5, 0.5, 0], ["Pd", "1d", 0.5, 0.5, 0.5], ["Pd", "2h", 0.5, 0.5, 0.2551], ["Pd", "4i", 0, 0.5, 0.1327], ["Pd", "4i", 0, 0.5, 0.3774]], "relaxed_in": "r²SCAN", "starting_structure": "a guess, made by putting other elements into another crystal's structure, and relaxing or resizing it with learned potentials"}, "ground_state": {"method": "r²SCAN", "program": "dft", "energy_above_hull_meV_per_atom": 0, "magnetic_order": "none"}, "notes_on_the_results": {"notes": ["The gradients are for atoms at rest. Vzz is the tensor's principal value of largest size, in 10²¹ V/m², and η its asymmetry. C_Q is the size of eQVzz/h, for ¹⁷⁷Hf, which has spin 7/2 and Q = +3370 mb (Stone, IAEA, INDC(NDS)-0833, 2021). A site's number counts its element's sites in the structure's order. None is given as a value, since a gradient at Hf didn't settle.", "The gradient at Hf1 didn't settle, since its Vzz of about −0.30 changes by 0.22 on a coarser mesh of k-points.", "At Hf2, Vzz = −1.34 along c and η = 0, so ¹⁷⁷Hf has C_Q = 110 MHz and its highest NQR line at 23.5 MHz. A coarser mesh of k-points changes it by 7%.", "Vzz at other sites: Y +0.71, Pd1 −11.0, Pd2 −9.63, Pd3 −9.61, Pd4 −10.3, Pd5 −9.47.", "At another element's site that isn't called unsure, a coarser mesh of k-points may change the gradient by up to a quarter, or by 0.04 × 10²¹ V/m² where it is small."]}, "run_times": {"this_property": ["r²SCAN single point with electric field gradients (16 atoms, 726 k-points): 23 s on 16 vCPUs (Intel Xeon).", "r²SCAN single point with electric field gradients (16 atoms, 324 k-points): 51 s on 4 vCPUs (Intel Xeon).", "Together these used 9.5 vCPU-minutes."]}}